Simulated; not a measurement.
{"formula": "Ba2AgSn2", "space_group": "C2/m", "property": "relaxed structure and formation energy", "method": {"name": "r²SCAN", "program": "dft", "known_error": "On alloys and other crystals with few anions or none in our tests, it missed measured formation enthalpies by 0.05 eV per atom and volumes by 1.5% on average. Its competing phases and elements may have used any of our builds. Put on one zero, their energies agreed within 0.13 meV per atom in nine of ten, but about one magnetic run in fifty ended in another state."}, "notes": ["A learned potential took the relaxation's first steps, and DFT finished it. No distortion of lower symmetry was looked for, except any that an order of spins or orbitals brings, so the crystal may be unstable against one.", "The values with spin–orbit coupling rest on a further run, with no atom moved. All the others leave it out.", "The hull is built from a list of measured and predicted phases of these elements, in the same method. Most of those were relaxed by a learned potential and then loosely by DFT, which in a few left the potential's cell as it was.", "In our tests the cohesive energies of 22 transition metals missed by 0.4 eV per atom on average, and a compound carries its elements' errors in proportion.", "The states at the Fermi level are averaged over about 0.1 eV.", "A label such as Ba1 counts that element's sites, in the structure's order.", "The formation energy is relative to bcc Ba, fcc Ag and grey Sn.", "Our list of phases has no other structure of this formula, so none was compared.", "r²SCAN puts grey tin, the reference for Sn, about 0.1 eV per atom too far below white tin, the metal (against the real difference in Mehl et al., arXiv:2010.07168). So a metal's formation energy can be about 0.1 eV too high for each Sn atom, as our fit to measured intermetallics also finds, with a wide scatter. That changes its energy above the hull only where elemental Sn is a competing phase."], "structure": {"cell": {"a": 12.635, "b": 5.003, "c": 12.587, "beta": 117.65}, "sites": [["Ba", "4i", 0.0939, 0, 0.3956], ["Ba", "4i", 0.2935, 0, 0.8466], ["Ag", "4i", 0.4259, 0, 0.1794], ["Sn", "4i", 0.0526, 0, 0.9225], ["Sn", "4i", 0.3847, 0, 0.3878]], "relaxed_in": "r²SCAN", "before_relaxation": {"source": "a calculated one from the Alexandria database", "space_group": "C2/m", "cell": {"a": 12.546, "b": 5.072, "c": 12.611, "beta": 118.06}, "sites": [["Ba", "4i", 0.0899, 0, 0.3933], ["Ba", "4i", 0.2983, 0, 0.8424], ["Ag", "4i", 0.4138, 0, 0.1724], ["Sn", "4i", 0.0626, 0, 0.9292], ["Sn", "4i", 0.381, 0, 0.3878]]}}, "values": {"formation_energy_eV_per_atom": -0.652, "energy_above_hull_meV_per_atom": 36, "cohesive_energy_eV_per_atom": 3.35, "band_gap_eV": 0.0, "states_at_fermi_level_per_eV_per_atom": 0.64, "unenhanced_sommerfeld_coefficient_mJ_per_K2_per_mol_of_atoms": 1.51, "density_g_per_cm3": 5.84, "volume_Å3_per_atom": 35.24, "magnetic_order": "none", "formation_energy_with_spin_orbit_eV_per_atom": -0.655, "band_gap_with_spin_orbit_eV": 0.0, "states_at_fermi_level_with_spin_orbit_per_eV_per_atom": 0.63, "dimensions_of_bonding": 3, "is_polar": false, "nearest_neighbours_Å": {"Sn–Sn": 2.83, "Ag–Sn": 2.88, "Ba–Sn": 3.55}, "neighbours": {"Ba1": "6 Sn at 3.55 to 3.72 Å, 2 Ag at 3.58 Å and 4 Ba (1 at 4.28, 2 at 4.37 and 1 at 4.41 Å)", "Ba2": "7 Sn at 3.59 to 3.87 Å and 4 Ag (2 at 3.63, 1 at 3.71 and 1 at 3.72 Å)", "Ag": "3 Sn (2 at 2.88 and 1 at 2.90 Å) and 6 Ba at 3.58 to 3.72 Å", "Sn1": "1 Sn at 2.83 Å, 2 Ag at 2.88 Å and 6 Ba at 3.55 to 3.87 Å", "Sn2": "1 Ag at 2.90 Å, 1 Sn at 2.97 Å (Ag–Sn–Sn 111°) and 7 Ba (2 at 3.61, 2 at 3.62 and 3 at 3.72 Å)"}, "lowest_mixture_of_other_formulas": [{"formula": "BaAgSn", "space_group": "Imm2", "share_of_atoms": 0.6, "formation_energy_eV_per_atom": -0.583, "structure_is_from": "OQMD"}, {"formula": "BaSn", "space_group": "Cmcm", "share_of_atoms": 0.4, "formation_energy_eV_per_atom": -0.846, "structure_is_from": "the Materials Project"}], "energy_above_that_mixture_meV_per_atom": 36}, "notes_on_the_results": {"notes": ["The relaxed crystal is itself among the listed phases, one from Alexandria.", "No lower state came from starting with parallel or opposed spins."]}, "run_times": {"relaxation_and_ground_state": ["The learned potential PET-MAD, first guess at the structure, which DFT may not use (10 atoms): 9 s on 4 vCPUs (AMD EPYC).", "r²SCAN single point, 5 runs (10 atoms): from 7 s (120 k-points, light settings) to 21 s (30 k-points, spin-polarised) on 4 vCPUs, summing to 75 s.", "r²SCAN single point, 7 runs (spin-polarised, light settings): from 8 s (10 atoms, 120 k-points) to 1.8 min (20 atoms, 64 k-points) on 16 vCPUs, summing to 5.2 min.", "r²SCAN relaxation, 2 runs (10 atoms): 19 s (288 k-points, 2 steps) and 52 s (120 k-points, 7 steps) on 16 vCPUs (Intel Xeon).", "r²SCAN single point with band energies (10 atoms, 128 k-points, bands at 168 k-points): 68 s on 16 vCPUs (Intel Xeon).", "r²SCAN single point with density of states (10 atoms, 64 k-points, 512-point k-mesh for the density of states): 15 s on 16 vCPUs (Intel Xeon).", "r²SCAN+SOC single point with density of states (10 atoms, 64 k-points, 512-point k-mesh for the density of states): 89 s on 16 vCPUs (Intel Xeon).", "Together these used 2.6 vCPU-hours."]}}